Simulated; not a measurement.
{"formula": "C4H11AuBIN2", "space_group": "P-1", "property": "orbital make-up of the electronic states", "method": {"name": "r²SCAN+rVV10, with Löwdin's projections of the states", "program": "our DFT code", "known_error": "In our tests on 61 crystals, our DFT code and VASP agreed within 0.05 eV on a centre and 1 point on a share nine times in ten, but another choice of orbitals often changes a share by 10 to 60% of itself, and typically moves a centre by 0.1 eV, or by 0.3 for an early metal's d and 0.7 for a metal's p."}, "notes": ["Our DFT code projects the states on free atoms' orbitals, made orthogonal by Löwdin's method, and our own script averages over energy, so counts and shares are approximate.", "A shell's centre is the mean energy of the middle 80% of its filled states, over all its element's atoms, and its marks are the means around their 10% and 90% points. Its count includes its share of the bonds, so a formally empty shell has one too.", "What a shell has below the lowest energy that is counted, as in the 2s bands of N, O and F, is left out, so its count can be short.", "Energies are from the valence-band top, and states are counted down to −12 eV. A shell may have gaps between its marks, so its centre is a mean and needn't be a level. Weight in a distant band can pull a mark far out, and the centre too.", "The shares of the highest filled and the lowest empty state are means over any states that are degenerate with them. Those within 0.3 eV can differ, since a flatter band nearby can outweigh that state.", "The rest of the states lies in shells that aren't named, such as most elements' outer s, or in no orbital, as between the atoms. Most metals' empty p shells aren't projected on, so their neighbours' counts and shares take in part of that weight.", "These states are calculated without spin–orbit coupling, which would split Au 5d and I 5p.", "The remaining notes are on the crystal's structure and ground state.", "In our tests on compounds of Rh, Ir, Pd, Pt or Au with oxygen or a halogen, the gap in r²SCAN+rVV10 was typically 30 to 50% narrower than HSE06's, which may itself be too wide.", "With spin–orbit coupling a gap in r²SCAN+rVV10 is usually too narrow, so it needn't be nearer the real one than the gap without."], "structure": {"cell": {"a": 6.022, "b": 9.093, "c": 9.406, "alpha": 113.93, "beta": 91.53, "gamma": 102.83}, "sites": [["N", "2i", 0.0576, 0.3836, 0.1725], ["N", "2i", 0.1373, 0.3821, 0.7014], ["H", "2i", 0.0469, 0.8536, 0.4658], ["H", "2i", 0.0287, 0.1551, 0.7222], ["H", "2i", 0.0952, 0.3794, 0.4776], ["H", "2i", 0.1606, 0.6262, 0.1565], ["H", "2i", 0.2331, 0.6279, 0.3677], ["H", "2i", 0.2439, 0.1602, 0.5959], ["H", "2i", 0.2504, 0.4142, 0.9278], ["H", "2i", 0.2593, 0.5731, 0.6275], ["H", "2i", 0.3605, 0.5893, 0.8862], ["H", "2i", 0.3821, 0.3993, 0.5486], ["H", "2i", 0.469, 0.4085, 0.8025], ["Au", "1a", 0, 0, 0], ["Au", "1d", 0.5, 0, 0], ["B", "2i", 0.0982, 0.5711, 0.2499], ["C", "2i", 0.0399, 0.2418, 0.1092], ["C", "2i", 0.0877, 0.1974, 0.6336], ["C", "2i", 0.2247, 0.438, 0.5804], ["C", "2i", 0.3177, 0.4538, 0.8393], ["I", "2i", 0.4869, 0.9433, 0.7073]], "relaxed_in": "r²SCAN+rVV10", "starting_structure": "a measured one from the Crystallography Open Database"}, "values": {"filled_shells": {"N 2p": {"electrons_per_atom": 3.0, "centre_eV": -6.42, "lower_mark_eV": -9.7, "upper_mark_eV": -3.7}, "H 1s": {"electrons_per_atom": 0.7, "centre_eV": -5.77, "lower_mark_eV": -9.2, "upper_mark_eV": -3.4}, "Au 5d": {"electrons_per_atom": 9.6, "centre_eV": -3.49, "lower_mark_eV": -5.5, "upper_mark_eV": -1.9}, "B 2p": {"electrons_per_atom": 2.1, "centre_eV": -4.86, "lower_mark_eV": -8.9, "upper_mark_eV": -2.8}, "C 2p": {"electrons_per_atom": 2.9, "centre_eV": -6.19, "lower_mark_eV": -8.7, "upper_mark_eV": -4.5}, "I 5p": {"electrons_per_atom": 5.5, "centre_eV": -1.78, "lower_mark_eV": -4.2, "upper_mark_eV": -0.9}}, "shares_within_0.3_eV_of_the_valence_band_top_percent": {"Au 5d": 54, "I 5p": 19, "C 2p": 4, "N 2p": 1, "the rest": 22}, "shares_within_0.3_eV_of_the_conduction_band_bottom_percent": {"C 2p": 37, "N 2p": 21, "I 5p": 8, "Au 5d": 3, "H 1s": 2, "B 2p": 1, "the rest": 28}, "shares_of_the_highest_filled_state_percent": {"Au 5d": 56, "I 5p": 17, "C 2p": 4, "the rest": 23}, "shares_of_the_lowest_empty_state_percent": {"C 2p": 40, "N 2p": 22, "I 5p": 3, "H 1s": 2, "B 2p": 2, "the rest": 31}}, "ground_state": {"method": "r²SCAN+rVV10", "program": "our DFT code", "energy_above_hull_meV_per_atom": 248, "magnetic_order": "none"}, "run_times": {"this_property": ["Our DFT code, r²SCAN+rVV10 single point with density of states (40 atoms, 45 k-points, 490-point k-mesh for the density of states): 98 s on 16 vCPUs (AMD EPYC)."]}}